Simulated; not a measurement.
{"formula": "NaOH", "space_group": "Pbcm", "property": "elastic stiffness", "method": {"name": "r²SCAN, from the stresses under strains of about 1% with the atoms relaxed, at 0 K", "program": "dft", "known_error": "In our tests of r²SCAN on semiconductors and insulators without moments, the bulk modulus was typically 6% from the measured one (167 crystals), and the shear modulus 4%, mostly too high (57)."}, "notes": ["The constants are the independent ones, in Voigt's notation, with x along a and y in the plane of a and b.", "The first three moduli are a polycrystal's, as Hill's means of Reuss's and Voigt's bounds, and they give the sound speeds and the Debye temperature. The hydrostatic bulk modulus is a single crystal's, in the limit of zero pressure. The minimum conductivity is Cahill's estimate of what vibrations alone would carry in the same solid fully disordered, at high temperature, and isn't the crystal's.", "An elastically stable crystal can still have unstable vibrations.", "The remaining notes are on the crystal's structure and ground state.", "The gap in r²SCAN is typically 20 to 30% too narrow, by our tests."], "structure": {"cell": {"a": 3.129, "b": 5.934, "c": 6.124}, "sites": [["Na", "4c", 0.1636, 0.25, 0], ["O", "4d", 0.2894, 0.5724, 0.25], ["H", "4d", 0.4522, 0.9835, 0.25]], "relaxed_in": "r²SCAN", "starting_structure": "a calculated one from the Materials Project"}, "values": {"bulk_modulus_GPa": 43.7, "shear_modulus_GPa": 26.5, "young_modulus_GPa": 66.1, "poisson_ratio": 0.25, "elastically_stable": true, "elastic_constants_GPa": {"C11": 62.4, "C12": 39.6, "C13": 20.7, "C22": 65.6, "C23": 22.6, "C33": 101, "C44": 29.3, "C55": 29.3, "C66": 36.2}, "density_g_per_cm3": 2.34, "hydrostatic_bulk_modulus_GPa": 43.5, "bulk_modulus_bounds_GPa": [43.5, 43.9], "shear_modulus_bounds_GPa": [24.3, 28.7], "universal_anisotropy_index": 0.92, "bulk_over_shear_modulus": 1.65, "young_moduli_along_x_y_z_GPa": [38.0, 39.5, 92.2], "linear_compressibilities_along_x_y_z_per_TPa": [9.14, 7.55, 6.32], "longitudinal_sound_speed_km_per_s": 5.82, "transverse_sound_speed_km_per_s": 3.37, "mean_sound_speed_km_per_s": 3.74, "debye_temperature_K": 526, "minimum_lattice_thermal_conductivity_W_per_m_K": 1.6}, "measured": ["Measured on NaOH (Cmcm): density 2.03 g/cm³."], "ground_state": {"method": "r²SCAN", "program": "dft", "energy_above_hull_meV_per_atom": 0, "magnetic_order": "none"}, "run_times": {"this_property": ["r²SCAN relaxation in a fixed cell for the elastic constants, 6 runs (12 atoms, 160 k-points): from 7 s (4 steps) to 10 s (6 steps) on 16 vCPUs (AMD EPYC), summing to 50 s.", "r²SCAN relaxation in a fixed cell for the elastic constants (12 atoms, 160 k-points, 3 steps): 13 s on 4 vCPUs (AMD EPYC).", "Together these used 14 vCPU-minutes."]}}